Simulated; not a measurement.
{"step": "Ir(EtCp)(cod)* → Ir(cod)* + (EtCp)*", "covered_by": "(EtCp)*, 2 in the cell, or 1.2 a nm²", "abbreviations": {"EtCp": "ethylcyclopentadienyl, C7H9", "cod": "1,5-cyclooctadiene, C8H12"}, "face": "Ir(111)", "about": "Part of a network of reactions for the thermal atomic layer deposition of Ir on itself. The slab was cut from the crystal at rev-vdW-DF2's lattice (a = 3.859 Å), and is 11.1 Å thick, with its lowest 67% of atoms held. In rev-vdW-DF2's tests of this slab with Cl, CO and an adatom, a finer k-mesh than the energies' moved an energy of adsorption by up to 0.02 eV (1.0%), a wider cell (where the site was the same) by 0.05 eV (2.3%), and more held layers by 0.06 eV (2.9%), where the percentages are of those energies' mean size.", "method": "Plane-wave PAW DFT in our DFT code. rev-vdW-DF2 made the structures and vibrations, from starts that learned potentials proposed, and r²SCAN+rVV10, optB88-vdW and RPBE are single points on those structures. optB88-vdW is close kin to rev-vdW-DF2, so their agreement shows little. RPBE has no dispersion, so it binds large fragments too weakly, to the slab and to each other. A star marks what is adsorbed. Energies are electronic, with no zero-point energy unless they say so. PET-MAD ran with D3 dispersion. The slab is Ir150, with its lowest 100 atoms held, in a cell of 1.61 nm² by 32.5 Å, with a dipole correction. Its k-mesh is 2×2 shifted for structures and 3×3 shifted for energies, which are extrapolated from a Gaussian smearing of 0.2 eV. Each energy had a search for lower electronic states. rev-vdW-DF2's also tested for a magnet, and the other methods have spin only where it found one. In a bond or a structure the slab's atoms are marked (s) and the layer's (l), and z is from the slab's highest atom under the layer alone. Atoms count as bonded within 1.22 times the sum of their covalent radii plus 0.1 Å, and hollows of different stacking aren't told apart. Wavenumbers are with the slab held still, so by the reduced mass the stretch of a bond to one of its atoms is too low, by up to about half where that atom is much the lighter. The layer is held still too, so the stretch of a heavy atom's bond to one of its light atoms can be several times too low. The layer's copies are spectators, and whatever the equation names is added to them. Every structure has that same count, which stay whole on the slab but are arranged anew, and its energy is taken against the layer alone, as its own search arranged it, which needn't be the lowest way. What is added can squeeze the spectators into the rest of a small cell, which can cost more than on a wide face at this coverage. Only a metal atom that is added, bare or in a complex, may bond to spectators, and not if one of its ligands is their like. Any other bond to one counts as another species, and so as another step. Whether such a layer would form, or last at a process's temperature, isn't tested here. Each reactant and product is at its lowest found, in a cell of its own with the whole layer. But Ir(EtCp)(cod)* was sought by landing the free molecule, so a lower form may lie behind a barrier. A path may pass through such a form, and the values still count from the given one.", "the_layer_alone_in_rev-vdW-DF2": {"copies_by_their_bonds": {"C to 1 Ir (×5)": 2}}, "search": "The learned potential PET-MAD began 32 scans, tried tops in 80 further arrangements of the spectators, and refined the lowest. DFT tried 2 of its lowest paths, and a lower one may exist. Moves between sites, of the spectators too, are taken to be faster than the step.", "known_errors": ["Against 15 barriers of small molecules on Ru, Rh, Ir and NiAl, derived from measurements (three are those of functionals that match molecular beams, one of them RPBE), the mean absolute error was 0.41 eV (46% of the mean size) in rev-vdW-DF2, 0.50 (55%) in r²SCAN+rVV10, 0.35 (39%) in optB88-vdW and 0.16 (18%) in RPBE. On average rev-vdW-DF2 put the 7 from the gas 0.56 eV (77%) too low, the 5 splittings on the surface 0.29 eV (31%) too low and the 3 recombinations 0.28 eV (22%) too high. In rev-vdW-DF2, 29 differences between them of over 0.2 eV (0.87 on average) were 58% off, and 86% had the right sign. So rev-vdW-DF2 missed our pass mark (0.2 eV and 25%, with differences under 50% off and 85% right in sign). RPBE met it. Trends between faces are barely tested. No measured case had a halogen, a precursor or a large ligand, or was on Mo or a silicide.", "In all 26 whole reactions that were checked against tabulated enthalpies (of metal halides, carbonyls and RuO₄), all four methods put the way from the gaseous precursor to the film too far uphill, by a mean 1.6 to 1.9 eV a molecule (47% to 57% of the mean size). Their spread doesn't show this error, and how it's shared among the steps is unknown.", "That check is of clean faces. Among spectators only two values were checked, water's binding among O on Ru and CO's barrier to burning among O on Rh (with 0.44 of a layer, against the measured 0.5), and the mean absolute error was 0.18 eV (20% of the mean size) in rev-vdW-DF2, 0.33 (37%) in r²SCAN+rVV10, 0.18 (21%) in optB88-vdW and 0.27 (30%) in RPBE. These are too few for a pass.", "A lower arrangement may exist. A fragment that is no step's reactant has seldom had such a start.", "Of 161 random states and tops on covered faces, a search twice as long from another seed found one lower by over 0.1 eV for 29 (18%), by 1.12 eV at most, and only a higher one for 25. It found one for 1 of the 2 that had none.", "In 14 random cases with no spin in the narrower cells, VASP's r²SCAN+rVV10 gave the saddles' heights over their two ends within 0.008 eV of this program's on average (1.0% of their mean size), and 0.04 eV at worst."], "outcome": "The top is a saddle that was converged on DFT's forces, with a negative curvature along its mode. DFT relaxations from its two sides gave the structures before and after it. Those could stop at 0.05 eV/Å, so either may be a shelf and no true minimum. The saddle's mode hardly changes the reacting Ir–C distance, so it's mainly another motion, such as a turn, a slide or an approach to the slab.", "top_above_the_reactants_eV": {"covered": {"rev-vdW-DF2": 1.32, "r²SCAN+rVV10": 1.32, "optB88-vdW": 1.34, "RPBE": 1.54, "range": "0.22 eV, 16% of their mean size (0.02 eV without RPBE)"}, "clean": {"r²SCAN+rVV10": 0.89, "optB88-vdW": 0.9, "RPBE": 1.37}}, "top_above_the_free_molecule_eV": {"covered": {"rev-vdW-DF2": -0.01, "r²SCAN+rVV10": -0.31, "optB88-vdW": -0.3, "RPBE": 2.38, "range": "2.69 eV, 359% of their mean size (0.30 eV without RPBE)", "signs": "differ, but only by RPBE's"}, "clean": {"r²SCAN+rVV10": -0.77, "optB88-vdW": -0.56, "RPBE": 1.62}}, "rise_of_the_top_from_the_clean_face_eV": {"r²SCAN+rVV10": 0.46, "optB88-vdW": 0.26, "RPBE": 0.77, "signs": "agree"}, "rates": {"about": "By transition-state theory, at kT/h over the highest in free energy of the top and the two sides, with no tunnelling, diffusion or count of equivalent paths. Where two fragments meet, a constant is per site, and is to be multiplied by both coverages. The adsorbate's atoms vibrate harmonically on a rigid slab, with imaginary modes and those under 50 cm⁻¹ raised to that, which understates the entropy of what is loosely bound. They leave out the layer's own vibrations and the entropy of its arrangements. The products apart have no energy here, so no rise to them is counted.", "°C": [200, 300, 400], "forward": {"rev-vdW-DF2_zero_point_change_to_the_top_eV": -0.09, "rev-vdW-DF2_prefactor_over_the_top_at_300_°C_per_s": "3.4e+12", "log10_rate_constant_per_s": {"rev-vdW-DF2": [-0.6, 1.7, 3.4], "r²SCAN+rVV10": [-0.6, 1.7, 3.3], "optB88-vdW": [-0.8, 1.6, 3.2], "RPBE": [-3.0, -0.2, 1.7], "range": [2.4, 1.9, 1.7], "range_without_RPBE": [0.2, 0.1, 0.2]}}, "from_the_gas": {"about": "Of an ideal gas that is trapped at every collision, and then either leaves or takes this step, on 15 sites a nm². It assumes a free way to where the path begins, which may be a ready hole in the layer, so the real chance may be orders of magnitude lower.", "collisions_per_site_and_s_at_10_Pa": [4100.0, 3700.0, 3400.0], "log10_chance_per_collision_if_the_way_in_is_free": {"rev-vdW-DF2": [-4.8, -4.8, -4.8], "r²SCAN+rVV10": [-1.6, -2.2, -2.6], "optB88-vdW": [-1.6, -2.2, -2.6], "RPBE": [-30.2, -25.8, -22.7], "range": [28.6, 23.6, 20.1], "range_without_RPBE": [3.2, 2.6, 2.2]}}}, "in_rev-vdW-DF2": {"apart": {"Ir(EtCp)(cod)*": "no bond to the slab"}, "along_the_path": {"before": {"eV_against_the_top_on_the_structures_mesh": -0.78, "parting_Ir1–C10_Å": 2.21, "bonded": "C to 1 Ir"}, "top": {"eV_against_the_top_on_the_structures_mesh": 0.0, "parting_Ir1–C10_Å": 2.2, "bonded": "C to 1 Ir"}, "after": {"eV_against_the_top_on_the_structures_mesh": -2.32, "parting_Ir1–C10_Å": 3.66, "bonded": "Ir to 3 Ir; C to 1 Ir (×2)"}}, "at_the_top": {"bonds_to_the_slab_Å": {"C12–Ir(s)": [2.17]}, "own_bonds_Å": {"C2–C6": 1.53, "C6–C9": 1.49, "Ir1–C10": 2.2, "C9–C10": 1.42, "Ir1–C12": 2.33, "C10–C12": 1.5, "Ir1–H13": 1.96, "C12–H13": 1.18, "C12–C14": 1.47, "C9–C16": 1.43, "C14–C16": 1.38, "Ir1–C18": 2.14, "Ir1–C20": 2.12, "C18–C20": 1.43, "C20–C22": 1.51, "C22–C25": 1.54, "Ir1–C28": 2.12, "C25–C28": 1.52, "Ir1–C30": 2.11, "C28–C30": 1.43, "C30–C32": 1.51, "C18–C35": 1.52, "C32–C35": 1.54}, "bader_charge_e": 0.2, "bader_charges_e": {"Ir1": 0.45, "C2": 0.02, "C6": 0.05, "C9": -0.01, "C10": -0.23, "C12": -0.18, "C14": -0.04, "C16": -0.04, "C18": -0.08, "C20": -0.08, "C22": 0.06, "C25": 0.05, "C28": -0.08, "C30": -0.06, "C32": 0.03, "C35": 0.04}, "work_function_eV": {"the_layer_alone": 4.25, "with_it": 3.58}, "wavenumbers_cm-1": "34i 28 46 50 63 67 71 78 98 120 131 158 171 196 215 247 258 259 309 321 360 391 393 422 477 484 511 565 570 595 647 671 683 686 743 748 764 772 792 808 811 814 860 869 879 886 893 931 946 960 978 980 984 990 1004 1032 1042 1053 1058 1071 1138 1152 1155 1167 1177 1189 1212 1217 1228 1237 1270 1280 1307 1308 1312 1326 1339 1349 1357 1392 1394 1406 1416 1426 1430 1437 1440 1450 1458 1464 2253 2714 2806 2839 2899 2905 2913 2925 2945 2946 2954 2958 2960 2979 2983 2990 2993 3006 3008 3098 3162", "to_the_nearest_spectators_Å": ["H15–H(l) 2.09", "C16–H(l) 2.39"], "structure_Å": "Ir1 0.00 0.00 3.35; C2 -3.47 2.23 3.72; H3 -2.62 2.31 4.43; H4 -3.12 2.59 2.74; H5 -4.26 2.91 4.07; C6 -4.00 0.80 3.64; H7 -4.80 0.76 2.87; H8 -4.47 0.49 4.59; C9 -2.99 -0.22 3.23; C10 -1.93 -0.01 2.31; H11 -1.78 0.93 1.73; C12 -1.32 -1.34 1.99; H13 -0.15 -1.41 2.00; C14 -2.02 -2.27 2.89; H15 -1.74 -3.31 3.02; C16 -3.01 -1.60 3.58; H17 -3.70 -2.04 4.31; C18 2.12 -0.25 3.33; H19 2.38 -0.83 2.43; C20 1.55 -0.98 4.42; H21 1.45 -2.07 4.27; C22 1.60 -0.55 5.87; H23 2.60 -0.76 6.30; H24 0.88 -1.17 6.43; C25 1.22 0.93 6.03; H26 2.11 1.57 5.95; H27 0.80 1.11 7.03; C28 0.19 1.34 4.98; H29 -0.82 1.50 5.37; C30 0.54 2.00 3.76; H31 -0.20 2.66 3.29; C32 1.97 2.29 3.37; H33 1.97 2.64 2.32; H34 2.37 3.13 3.97; C35 2.89 1.05 3.47; H36 3.63 1.10 2.66; H37 3.46 1.06 4.42; Ir(s) -1.23 -1.79 -0.13; H(l) -1.95 -5.29 2.37; H(l) -4.58 -2.92 2.35"}}, "notes": ["Ir(EtCp)(cod)* is bound differently on the clean face (C to 1 Ir), so the two faces' values are of unlike states.", "On the clean face, the saddle's mode hardly changes the reacting Ir–C distance, so it's mainly another motion, such as a turn, a slide or an approach to the slab.", "In RPBE the reactant lies above the free molecule at this structure, so barriers and rates from that state mean little there."], "doubts": ["The barrier to getting through the layer from the gas has no estimate here, and may be what limits this step."], "run_times": ["a search for a fragment's layers with the learned potential PET-MAD (262 atoms): 4,219 s on 16 vCPUs (AMD EPYC).", "anneals by molecular dynamics, and relaxations with a learned potential, and not DFT (182 atoms): 118 s on one shared H100.", "relaxations with a learned potential, and not DFT (182 atoms): 2 s on one shared H100.", "rev-vdW-DF2 relaxation of a slab in our DFT code, 4 runs (182 atoms): 279 to 618 s each on 16 vCPUs (AMD EPYC).", "a run of our DFT code that needed more memory (182 atoms): 380 s on 16 vCPUs (AMD EPYC).", "rev-vdW-DF2 single point on a slab in our DFT code, with a search for lower electronic states, 2 runs (182 to 219 atoms): 706 to 1,101 s each on 32 vCPUs (AMD EPYC, Intel Xeon).", "a search for a fragment's poses with the learned potential PET-MAD (187 atoms): 888 s on 16 vCPUs (AMD EPYC).", "a search for a step's saddles with the learned potential PET-MAD, 2 runs (187 to 219 atoms): 2,941 to 9,420 s each on 16 vCPUs (AMD EPYC, Intel Xeon).", "a search for a fragment's poses among spectators with the learned potential PET-MAD (219 atoms): 889 s on 16 vCPUs (AMD EPYC).", "rev-vdW-DF2 search for a saddle and its ends in our DFT code, with the learned potential PET-MAD choosing the steps (219 atoms): 4,371 s on 16 vCPUs (AMD EPYC).", "r²SCAN+rVV10 single point on a slab in our DFT code, with a search for lower electronic states (182 atoms): 705 s on 16 vCPUs (AMD EPYC).", "optB88-vdW single point on a slab in our DFT code, with a search for lower electronic states (182 atoms): 253 s on 16 vCPUs (AMD EPYC).", "RPBE single point on a slab in our DFT code, with a search for lower electronic states (182 atoms): 208 s on 16 vCPUs (AMD EPYC).", "rev-vdW-DF2 single point on a slab in our DFT code, with a search for lower electronic states (182 atoms): 187 s on 16 vCPUs (Intel Xeon).", "r²SCAN+rVV10 single point on a slab in our DFT code, with a search for lower electronic states (219 atoms): 805 s on 32 vCPUs (Intel Xeon).", "optB88-vdW single point on a slab in our DFT code, with a search for lower electronic states (219 atoms): 262 s on 32 vCPUs (Intel Xeon).", "RPBE single point on a slab in our DFT code, with a search for lower electronic states (219 atoms): 153 s on 32 vCPUs (Intel Xeon).", "rev-vdW-DF2 force constants of an adsorbate by finite differences in our DFT code, 7 runs (219 atoms): 1,751 to 5,595 s each on 16 vCPUs (AMD EPYC, Intel Xeon)."]}